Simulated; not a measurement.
{"step": "CCH2CHC* + O* → CCHCHC* + OH*", "face": "Ru(0001)", "about": "Part of a network of reactions for the thermal atomic layer deposition of Ru on itself. The slab was cut from the crystal at rev-vdW-DF2's lattice (a = 2.711, c = 4.276 Å), and is 6.4 Å thick, with its lowest 50% of atoms held. In rev-vdW-DF2's tests of this slab with Cl, CO and an adatom, a finer k-mesh than the energies' moved an energy of adsorption by up to 0.01 eV (0.5%), a wider cell (where the site was the same) by 0.01 eV (0.6%), and more held layers by 0.07 eV (3.3%), where the percentages are of those energies' mean size.", "method": "Plane-wave PAW DFT in our DFT code. rev-vdW-DF2 made the structures and vibrations, from starts that learned potentials proposed, and r²SCAN+rVV10, optB88-vdW and RPBE are single points on those structures. optB88-vdW is close kin to rev-vdW-DF2, so their agreement shows little, and RPBE has no dispersion, so it binds large fragments too weakly. A star marks what is adsorbed. Each fragment is alone in its cell on a clean face, where a film that grows is crowded and rough. Energies are electronic, with no zero-point energy unless they say so. The slab is Ru64, with its lowest 32 atoms held, in a cell of 1.02 nm² by 22.5 Å, with a dipole correction. Its k-mesh is 2×2 shifted for structures and 3×3 shifted for energies, which are extrapolated from a Gaussian smearing of 0.2 eV. Each energy had a search for lower electronic states. rev-vdW-DF2's also tested for a magnet, and the other methods have spin only where it found one. Wavenumbers are with the slab held still, so by the reduced mass the stretch of a bond to one of its atoms is too low, by up to about half where that atom is much the lighter. Reactants and products are each at their lowest found, and apart, from runs that aren't among those timed here. Atoms count as bonded within 1.22 times the sum of their covalent radii plus 0.1 Å, and hollows of different stacking aren't told apart.", "search": "The learned potential PET-MAD began 18 scans and 40 guesses with the bonds half made, and refined the lowest, which it also tried at 24 other places. Another learned potential climbed from 32 copies of the lowest tops. DFT tried 4 of the lowest paths, and a lower one may exist. Moves between sites and conformers are taken to be faster than the step. One calculator jumped between all these structures, which is the likely cause of any warning on its trajectory's energy.", "known_errors": ["Against 15 barriers of small molecules on Ru, Rh, Ir and NiAl, derived from measurements (three are those of functionals that match molecular beams, one of them RPBE), the mean absolute error was 0.41 eV (46% of the mean size) in rev-vdW-DF2, 0.50 (55%) in r²SCAN+rVV10, 0.35 (39%) in optB88-vdW and 0.16 (18%) in RPBE. On average rev-vdW-DF2 put the 7 from the gas 0.56 eV (77%) too low, the 5 splittings on the surface 0.29 eV (31%) too low and the 3 recombinations 0.28 eV (22%) too high. In rev-vdW-DF2, 29 differences between them of over 0.2 eV (0.87 on average) were 58% off, and 86% had the right sign. So rev-vdW-DF2 missed our pass mark (0.2 eV and 25%, with differences under 50% off and 85% right in sign). RPBE met it. Trends between faces are barely tested. No measured case had a halogen, a precursor or a large ligand, or was on Mo or a silicide.", "A random 162 steps were searched again on PET-MAD alone, about three times as hard and from another seed. In rev-vdW-DF2 its top was over 0.1 eV lower (about 14% of a typical barrier) in 24, and that much higher in 11. Only 10 of the lower ones were converged saddles that lead to the products, and those were at most 0.5 eV lower.", "As a test of the program alone, VASP made r²SCAN+rVV10 single points on the same structures for 1099 steps of smaller fragments without spin. Its barriers differed from our DFT code's by a mean 0.004 eV (0.6% of their mean size), and by at most 0.03."], "outcome": "The top is a saddle that was converged on DFT's forces, with a negative curvature along its mode. DFT relaxations from its two sides gave the structures before and after it. Those could stop at 0.05 eV/Å, so either may be a shelf and no true minimum.", "top_above_the_reactants_eV": {"rev-vdW-DF2": 1.58, "r²SCAN+rVV10": 1.75, "optB88-vdW": 1.66, "RPBE": 1.65, "range": "0.17 eV, 10% of their mean size (0.17 eV without RPBE)"}, "reaction_energy_eV": {"rev-vdW-DF2": 0.32, "r²SCAN+rVV10": 0.34, "optB88-vdW": 0.37, "RPBE": 0.38, "range": "0.06 eV, 17% of their mean size (0.05 eV without RPBE)", "signs": "agree"}, "rates": {"about": "By transition-state theory, at kT/h over the highest in free energy of the top and the two sides, with no tunnelling, diffusion or count of equivalent paths. Where two fragments meet, a constant is per site, and is to be multiplied by both coverages. The adsorbate's atoms vibrate harmonically on a rigid slab, with imaginary modes and those under 50 cm⁻¹ raised to that, which understates the entropy of what is loosely bound.", "°C": [200, 300, 400], "forward": {"rev-vdW-DF2_zero_point_change_to_the_top_eV": -0.18, "rev-vdW-DF2_prefactor_over_the_top_at_300_°C_per_s": "1.1e+13", "log10_rate_constant_per_s": {"rev-vdW-DF2": [-1.9, 0.7, 2.6], "r²SCAN+rVV10": [-3.8, -0.8, 1.3], "optB88-vdW": [-2.8, 0.0, 2.0], "RPBE": [-2.7, 0.1, 2.1], "range": [1.9, 1.5, 1.3], "range_without_RPBE": [1.9, 1.5, 1.3]}}, "backward": {"rev-vdW-DF2_zero_point_change_to_the_top_eV": -0.14, "rev-vdW-DF2_prefactor_over_the_top_at_300_°C_per_s": "3.9e+12", "log10_rate_constant_per_s": {"rev-vdW-DF2": [0.6, 2.7, 4.2], "r²SCAN+rVV10": [-1.0, 1.4, 3.1], "optB88-vdW": [0.3, 2.4, 3.9], "RPBE": [0.5, 2.6, 4.1], "range": [1.6, 1.3, 1.1], "range_without_RPBE": [1.6, 1.3, 1.1]}}}, "in_rev-vdW-DF2": {"apart": {"CCH2CHC*": "C to 3 Ru (×2); C to 1 Ru", "O*": "O to 3 Ru", "CCHCHC*": "C to 3 Ru (×2); C to 1 Ru (×2)", "OH*": "O to 3 Ru"}, "along_the_path": {"before": {"eV_against_the_top_on_the_structures_mesh": -1.33, "parting_C4–H5_Å": 1.11, "forming_H5–O8_Å": 3.67, "bonded": "C to 3 Ru (×2); C to 1 Ru; O to 3 Ru"}, "top": {"eV_against_the_top_on_the_structures_mesh": 0.0, "parting_C4–H5_Å": 1.41, "forming_H5–O8_Å": 1.42, "bonded": "C to 3 Ru (×2); C to 1 Ru (×2); H to 1 Ru; O to 2 Ru"}, "after": {"eV_against_the_top_on_the_structures_mesh": -1.19, "parting_C4–H5_Å": 3.9, "forming_H5–O8_Å": 0.97, "bonded": "C to 3 Ru (×2); C to 1 Ru (×2); O to 3 Ru"}}, "at_the_top": {"bonds_to_the_slab_Å": {"C1–Ru(s)": [2.02, 2.02, 2.08], "C2–Ru(s)": [2.32], "C4–Ru(s)": [2.36], "H5–Ru(s)": [2.01], "C7–Ru(s)": [2.0, 2.02, 2.04], "O8–Ru(s)": [2.0, 2.06]}, "own_bonds_Å": {"C1–C2": 1.42, "C2–H3": 1.09, "C2–C4": 1.5, "C4–H6": 1.1, "C4–C7": 1.48}, "bader_charge_e": -1.65, "bader_charges_e": {"C1": -0.48, "C2": -0.08, "H3": 0.07, "C4": -0.14, "H5": 0.28, "H6": 0.08, "C7": -0.49, "O8": -0.88}, "work_function_eV": {"clean": 5.3, "with_it": 4.98}, "d_band_centre_of_the_bonded_atoms_when_clean_eV": -1.46, "largest_move_of_a_slab_atom_Å": 0.13, "wavenumbers_cm-1": "1440i 158 258 278 312 381 402 470 492 500 534 565 701 753 813 915 1035 1055 1140 1173 1295 1315 2956 3054", "structure_Å": "C1 0.00 0.00 1.33; C2 -0.57 -0.98 2.19; H3 -1.30 -0.75 2.97; C4 0.15 -2.30 2.20; H5 -0.81 -3.27 1.85; H6 0.30 -2.81 3.17; C7 1.30 -2.27 1.26; O8 -1.94 -4.11 1.60; Ru(s) 1.40 -0.68 0.05; Ru(s) -0.04 1.62 0.12; Ru(s) -1.44 -0.77 0.05; Ru(s) -0.06 -3.12 -0.01; Ru(s) 2.73 -3.11 0.11; Ru(s) -1.39 -5.39 0.08; Ru(s) -2.74 -3.12 0.05"}}, "run_times": ["a search for a fragment's poses with the learned potential PET-MAD (71 atoms): 493 s on 16 vCPUs (Intel Xeon).", "a search for a step's saddles with the learned potential PET-MAD (72 atoms): 427 s on 16 vCPUs (AMD EPYC).", "rev-vdW-DF2 search for a saddle and its ends in our DFT code, with the learned potential PET-MAD choosing the steps, 2 runs (72 atoms): 495 to 737 s each on 16 vCPUs (AMD EPYC).", "rev-vdW-DF2 relaxation of a slab in our DFT code (64 atoms): 29 s on 16 vCPUs (AMD EPYC).", "rev-vdW-DF2 single point on a slab in our DFT code, with a search for lower electronic states, 3 runs (64 to 72 atoms): 16 to 310 s each on 16 vCPUs (AMD EPYC).", "r²SCAN+rVV10 single point on a slab in our DFT code, with a search for lower electronic states, 2 runs (64 to 72 atoms): 130 to 204 s each on 16 vCPUs (AMD EPYC).", "optB88-vdW single point on a slab in our DFT code, with a search for lower electronic states, 2 runs (64 to 72 atoms): 32 to 62 s each on 16 vCPUs (AMD EPYC).", "RPBE single point on a slab in our DFT code, with a search for lower electronic states, 2 runs (64 to 72 atoms): 24 to 141 s each on 16 vCPUs (AMD EPYC, Intel Xeon).", "searches for saddles and their ends with a learned potential, and not DFT (72 atoms): 25 s on one shared H100.", "rev-vdW-DF2 force constants of an adsorbate by finite differences in our DFT code, 2 runs (72 atoms): 367 to 1,055 s each on 16 vCPUs (AMD EPYC)."]}